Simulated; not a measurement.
{"defect": "a dangling bond on Si, backed by two Si and one O", "passivant": "F", "place": "0.6 Å into the Si from interface 2, the lower (001) face of Si under Al₂O₃", "stack": "Al₂O₃ on Si(001)", "series": ["one dangling bond's passivants (at H120, a dangling bond on Si, backed by two Si and one O) in a stack of Al₂O₃ on Si(001), by the passivant", "F on the dangling bonds in a stack of Al₂O₃ on Si(001)"], "model": "The clean cell has 255 atoms and is 10.9 × 10.9 Å in the plane. It repeats 17 Å of Si and 15 Å of amorphous Al₂O₃, with no vacuum. The cell is a periodic stack of 17 Å of Si(001), at its own r²SCAN lattice in the plane, and 15 Å of amorphous Al₂O₃, of about 3.2 g/cm³. The channel's two faces have 24 Si–O and 4 Si–H bonds, and 2 Si–Si between their own atoms. The film has just enough oxygen to close every shell. The learned potentials NEP89 and PET-MAD melted the film and cooled it over about 110 ps, with restraints that kept the faces' chosen bonds, the layers and a small dipole, and kept it from crystallising. It was chosen from several such quenches for a clean gap and a weak field in the channel, in r²SCAN. r²SCAN made and undid 12 defects in it, to let it settle, and relaxed its atoms and its period. A real interface has many local structures, and this is only one model. The disorder of so small a cell leaves a built-in field of about 0.7 V/nm in the film, in HSE06, which shifts its levels with depth.", "method": "Plane-wave PAW DFT in our DFT code, with waves that fade out about a cutoff of 510 eV and end at 561, the one k-point (¼, ¼, ¼) and 0.01 eV of Gaussian smearing. The meta-GGA r²SCAN and the screened hybrid HSE06 each relaxed all the atoms, at a fixed lattice. The learned potential PET-MAD, which knows no charge, relaxed 11 starts of the bare defect and 40 with the passivant, and proposed their forms. Rough neutral single points, and then the relaxed states' orbitals, suggested which charges could be stable with the Fermi level between about -1.6 and 2.0 eV on HSE06's scale below. No charge past ±4 was tried, nor past ±2 in a cell that differs from the clean one only by an O atom or an added H. r²SCAN relaxed the likeliest forms, and any that were built by rule, with the charge +1, 0 or −1 when bare and 0 with the passivant. In each charge that the passivated one held, it also relaxed any new form among the lowest two that another learned potential found from those forms and 32 or more distortions. For the passivated defect that search had two rounds, whose starts and forms are counted together, repeats included. The second had more and other distortions, and handed up to twice as many forms to r²SCAN. HSE06 relaxed the lowest of them, and further starts. Each charge's lowest state was then solved again with a free spin and a search for lower electronic states. A charge counts only if it stays at the defect, and its periodic images are removed by this study's own solution of Komsa and Pasquarello's model for layered dielectrics. The single points are only of the charges that HSE06 holds. So small a cell can't show a shallow level. A layer's band edges are calculated apart, in the same functional on a k-mesh, and lined up by the potential at its inner atoms. They are the bulk material's, and lack a thin layer's confinement, though a monolayer's are those of the lone sheet. A crystal's have r²SCAN's shift from spin–orbit coupling, which nothing else has, and a glass's lie in the tails of its bands. No energy has vibrations or temperature.", "known_errors": "Against 10 measured activation energies of H₂'s reaction with dangling bonds and of the H's loss, with zero-point terms, HSE06 was 0.35 eV off on average (16% of their size). That missed our marks, but beat predicting no change between like cases. The others' mean misses were: HISS 0.36 eV (17%), r²SCAN 0.39 eV (18%). At the Si and Ge of a channel, its barriers counted from H₂ in the gas were on average 0.33 eV too low (21%), and its energies to free an H atom 0.48 eV too high (18%). Some of the measured barriers count from H₂ dissolved in the oxide, which could move that first error by 0.1 eV (6%) either way. Those are all in Si, SiGe, SiC or SiO₂, and no other material's, passivant's or step's energy was checked. r²SCAN's anharmonic X–H stretches were on average 2.6% from 12 measured ones, some of them on free surfaces. That failed our check, as it did no better between like cases than predicting no change. Against 10 measured levels of dangling bonds at Si and SiC under SiO₂, HSE06 was 0.58 eV off on average (28% of the gap). That failed our check, as it did no better between like cases than predicting no change. On Si its +1/0 levels were on average 0.31 eV too low (28%), and its 0/−1 levels 0.13 eV too high (12%). On SiC those of a C adatom over a second-layer C, which may not be the measured centre, were 2.01 eV too high (62%). Against 46 measured levels of main-group defects in bulk crystals, placed in the middle of such stacks' channels, HSE06 gave a value for 43, and was 0.13 eV off on average (7% of the gap). That missed our marks, but beat predicting no change between like cases. Against 24 measured levels of transition metals placed likewise, HSE06 was 0.18 eV off on average (13% of the gap). That passed our check. Against 9 measured levels in insulators, which are less surely assigned, HSE06 gave a value for 7, and was 0.54 eV off on average (8% of the insulator's calculated gap), mostly too low. That missed our marks, but beat predicting no change between like cases. Against 36 measured valence offsets at insulators, HSE06 was 0.73 eV off on average (36% of their size), mostly too low. That missed our marks, but beat predicting no change between like cases. HSE06's isotropic hyperfine couplings were a median of 22% from 9 measured ones. That missed our marks, but beat predicting no change between like cases. This stack's HSE06 barrier for holes from Si into amorphous Al₂O₃, as a mean over its interfaces, is 0.44 eV (14%) under the median of 4 laboratories' measurements, which span 0.8 eV. This stack's HSE06 barrier for electrons from the valence edge of Si into amorphous Al₂O₃, as a mean over its interfaces, is 0.74 eV (22%) under the median of 2 laboratories' measurements. A 4×4 k-mesh moved r²SCAN's formation energies of seven defects by up to 0.03 eV (about 1%) in a stack on Si that is 12 Å wide, and a Si vacancy's by 0.18 eV (about 5%) in one of 11 Å. The search for forms had one round unless the method says two, and it can miss a lower one, above all in a glass. After one round, a harder search put some charge over 0.1 eV lower in r²SCAN in 18 of 70 random defects, by 0.55 eV on average (19% of those formation energies) and up to 1.3. After two, a third round did so in 8 of 50 others, by 0.47 eV on average (23% of those formation energies) and up to 1.0. A state with fewer than two unpaired electrons had our DFT code's light search for lower electronic states, and its standard one lowered none of 180 such states. In 139 defects, VASP's r²SCAN levels on the same structures differed by 0.02 eV on average (0.8% of the first layer's HSE06 gap). In 73 cases drawn at random, a wider search from another seed found a passivated form over 0.1 eV lower in r²SCAN for 21, by up to 3.44 eV (74% of its binding energy). In 69 cases, VASP's r²SCAN binding energy on the same structures differed by 0.03 eV on average (0.5%).", "notes": ["The stack was built round an H atom at this site, so a larger passivant may have less room than one that was there as the insulator grew.", "In each charge the search preferred forms in which the passivant stays as a cap on that atom. One with other bonds can be lower.", "The lone interstitial: In HSE06's charge +1 it brings the new bonds Si41–F256 and Si50–F256. In HSE06's charge −1 it brings the new bond Si26–F256.", "Bare: In charge 0 the atoms ended in different forms in HSE06 and r²SCAN, so part of their difference is one of structure.", "With the passivant: No other charge was run, as no form had an orbital at the defect that could take one in that range. This cell can't show a shallow level.", "The interstitial F that some binding energies count from isn't at the named place in every charge. In HSE06 its charge −1 lies 5.7 Å into the Si."], "conventions": "Edges, levels and orbitals count from each functional's own valence edge of Si, where that layer comes nearest to the bare defect, though a lone interstitial inside that layer counts from the edge at its own place. A built-in field makes that edge vary with depth, which moves any energy that changes the charge. A binding energy is what it takes to remove the passivant, and a reaction energy is negative where passivation gives energy off. An energy at an edge or at mid-gap has the Fermi level there in Si, and each defect in its lowest held charge. Atoms keep their numbers in the clean stack, added ones follow those, and z runs across the layers. Each near atom is at its periodic image nearest the defect, so a bond may cross the cell's edge. An IAO charge is an atom's charge in our DFT code's intrinsic atomic orbitals.", "band_edges_eV": {"HSE06": {"Si": {"valence": 0.0, "conduction": 1.13}, "amorphous Al₂O₃": {"valence": -3.43, "conduction": 2.01}}, "HISS": {"Si": {"valence": 0.0, "conduction": 1.41}, "amorphous Al₂O₃": {"valence": -3.88, "conduction": 2.63}}, "TASK": {"Si": {"valence": 0.0, "conduction": 1.0}, "amorphous Al₂O₃": {"valence": -3.11, "conduction": 3.01}}, "r²SCAN": {"Si": {"valence": 0.0, "conduction": 0.76}, "amorphous Al₂O₃": {"valence": -2.83, "conduction": 1.54}}, "G₀W₀ from HSE06, in the bulk crystal, on HSE06's scale, with no like correction to the defect's levels": {"known_error": "G₀W₀'s edges aren't shown to be better than the hybrids'. It has no vertex terms or vibrations, its gap of Si is 1.41 eV, or 26% over the 1.12 measured at room temperature, and a start from r²SCAN made seven crystals' gaps 6 to 15% narrower.", "Si": {"valence": -0.55, "conduction": 0.86}}}, "binding_energy_eV": {"against a free F atom": {"with both in charge 0": {"HSE06": 6.05, "HISS": 6.19, "r²SCAN": 6.17}, "at the valence edge": {"HSE06": 5.75, "HISS": 5.78, "r²SCAN": 6.17}, "at mid-gap": {"HSE06": 5.99, "HISS": 6.19, "r²SCAN": 6.08}, "at the conduction edge": {"HSE06": 5.43, "HISS": 5.56, "r²SCAN": 5.7}}, "against interstitial F, as found at one place 8.0 Å into the Si": {"at the valence edge, where HSE06 gives that the charge +1": {"HSE06": 2.58, "r²SCAN": 3.04}, "at mid-gap, where HSE06 gives that the charge +1": {"HSE06": 3.39, "r²SCAN": 3.32}, "at the conduction edge, where HSE06 gives that the charge −1": {"HSE06": 2.79, "r²SCAN": 2.95}}}, "reaction_energy_at_mid-gap_eV": {"exchanging atoms with F₂ molecules": {"HSE06": -5.22, "HISS": -5.54, "r²SCAN": -5.22}, "from HF, giving off 1/2 H₂": {"HSE06": -2.31, "HISS": -2.5, "r²SCAN": -2.4}}, "effect on the gap of Si": {"bare, it has a deep level in the gap; with the passivant, it is neutral across the gap": ["HSE06", "HISS", "r²SCAN"]}, "lowest_held_charges_as_the_Fermi_level_rises_through_that_gap": {"bare": {"HSE06": ["+1", "0", "−1"], "HISS": ["+1", "0", "−1"], "TASK": ["+1", "0", "−1"], "r²SCAN": ["0", "−1"]}, "passivated": {"HSE06": ["0"], "HISS": ["0"], "r²SCAN": ["0"]}}, "charge_transition_levels_eV": {"bare": {"+1/0": {"HSE06": 0.31, "HISS": 0.41, "TASK": 0.02, "r²SCAN": 0.0}, "0/−1": {"r²SCAN": 0.28}}, "passivated": "No deep level was found."}, "agreement_of_the_functionals": {"spread_of_the_binding_energy_at_mid-gap": "0.20 eV, or 3% of HSE06's binding energy", "all_give_the_reaction_with_the_elements_one_sign": true, "all_give_one_effect_on_the_gap": true}, "bare_at_mid-gap_in_HSE06": [{"charge": "−1", "net_spin_moment_mu_B": 0, "atoms": [{"atom": "Si2", "bonds_angstrom": {"O116": 1.956, "Si10": 2.356, "Si9": 2.423}, "bond_angles_degrees": [99.6, 102.7, 105.2], "iao_charge": 0.13, "iao_charge_in_the_clean_stack": 0.67}, {"atom": "Al132", "bonds_angstrom": {"O236": 1.829, "O164": 1.852, "O178": 1.899, "O198": 1.911, "O201": 1.945}, "iao_charge": 1.3, "iao_charge_in_the_clean_stack": 1.29}, {"atom": "O186", "bonds_angstrom": {"Al212": 1.76, "Al174": 1.781, "Al168": 2.15}, "bond_angles_degrees": [87.3, 110.5, 162.2], "iao_charge": -0.9, "iao_charge_in_the_clean_stack": -0.9}, {"atom": "O152", "bonds_angstrom": {"Al145": 1.751, "Al162": 1.832, "Al172": 1.845}, "bond_angles_degrees": [94.4, 109.8, 142.2], "iao_charge": -0.91, "iao_charge_in_the_clean_stack": -0.87}, {"atom": "Al253", "bonds_angstrom": {"O247": 1.76, "O165": 1.81, "O147": 1.823, "O116": 1.871}, "bond_angles_degrees": [91.1, 101.3, 113.8, 115.8, 115.8, 119.9], "iao_charge": 1.35, "iao_charge_in_the_clean_stack": 1.37}, {"atom": "O227", "bonds_angstrom": {"Al181": 1.768, "Al226": 1.775, "Al162": 1.941}, "bond_angles_degrees": [105.8, 115.3, 135.6], "iao_charge": -0.9, "iao_charge_in_the_clean_stack": -0.88}], "new_bonds_angstrom": {"O116–Al253": 1.87}, "broken_bonds_angstrom": {"Al132–O186": 2.41, "O152–Al253": 2.95, "O227–Al253": 3.24}, "largest_move_of_a_host_atom_angstrom": {"within 5 Å": 1.01, "beyond": 0.24}, "localised_orbitals": [{"eV": -0.06, "spin": "both", "filling": 1.0, "share_on_the_near_atoms": 0.75, "largest_shares": {"Si2": 0.41, "Si10": 0.1, "Si9": 0.06}}], "included_correction_for_periodic_images_eV": -0.04}], "passivated_in_HSE06": [{"charge": "0", "net_spin_moment_mu_B": 0, "atoms": [{"atom": "F256", "bonds_angstrom": {"Si2": 1.619}, "iao_charge": -0.53}, {"atom": "Si2", "bonds_angstrom": {"F256": 1.619, "O116": 1.644, "Si10": 2.308, "Si9": 2.35}, "bond_angles_degrees": [102.7, 108.5, 109.9, 110.4, 110.8, 114.4], "iao_charge": 1.1, "iao_charge_in_the_clean_stack": 0.67}], "new_bonds_angstrom": {"Si2–F256": 1.62}, "largest_move_of_a_host_atom_angstrom": {"within 5 Å": 0.05, "beyond": 0.02}, "included_correction_for_periodic_images_eV": 0.0, "near_atoms_angstrom": {"Si2": [-0.45, 0.34, 0.58], "F256": [0.45, -0.34, -0.58], "O116": [-1.55, 1.37, -0.08], "Si10": [1.12, 1.51, 1.81], "O147": [-1.44, -0.42, -2.28], "Si9": [-1.59, -1.31, 1.79], "Al145": [-0.32, -1.59, -3.12], "O125": [2.47, 2.43, -1.07], "Al253": [-1.15, 1.05, -3.35], "Si3": [-2.77, 2.43, 0.36], "Si7": [2.1, 3.09, 0.34], "Si21": [2.52, -0.01, 2.97], "O165": [0.28, 2.11, -3.27], "Al229": [1.96, 2.24, -2.69], "O217": [1.4, -1.81, -3.31], "O179": [2.57, 0.62, -3.15], "Si20": [-0.3, 2.81, 3.13], "O123": [2.66, -3.16, -1.26], "Si17": [-3.01, 0.01, 3.15]}}], "higher_forms_with_the_passivant": {"charge 0": {"HSE06": [{"eV_higher": 0.14, "net_spin_moment_mu_B": 0, "new_bonds_angstrom": {"Si2–F256": 1.61, "O116–Al253": 1.99}, "broken_bonds_angstrom": {"Al132–O186": 2.37, "O152–Al253": 2.82, "O227–Al253": 3.18}}], "r²SCAN": [{"eV_higher": 0.06, "net_spin_moment_mu_B": 0, "new_bonds_angstrom": {"Si2–F256": 1.62, "O116–Al253": 1.98}, "broken_bonds_angstrom": {"Al132–O186": 2.39, "O152–Al253": 2.8}}, {"eV_higher": 0.25, "net_spin_moment_mu_B": 0, "new_bonds_angstrom": {"Si2–F256": 1.61, "O128–Al145": 1.82, "Al133–O142": 2.11, "Al151–O203": 1.92, "O201–Al250": 2.12}, "broken_bonds_angstrom": {"O128–Al162": 2.71, "Al132–O201": 2.43, "Al145–O147": 3.4, "O152–Al172": 2.91, "O188–Al218": 2.45}}]}}, "run_times": ["r²SCAN relaxation in our DFT code, 39 runs (254 to 256 atoms): 63 to 702 s each on 16 vCPUs (AMD EPYC, AMD EPYC 9755, AMD EPYC 9R45, Intel Xeon, Intel Xeon 6975P-C, Intel Xeon Platinum 8259CL, Intel Xeon Platinum 8488C).", "search of the defect's forms with the learned potential PET-MAD, 5 runs (254 to 256 atoms): 273 to 528 s each on 16 vCPUs (AMD EPYC, Intel Xeon).", "r²SCAN single point with a search for lower states in our DFT code, 7 runs (254 to 256 atoms): 123 to 400 s each on 16 vCPUs (AMD EPYC, AMD EPYC 9755, Intel Xeon).", "r²SCAN rough single points on the proposed forms in our DFT code, 9 runs (254 to 256 atoms): 61 to 361 s each on 16 vCPUs (AMD EPYC, AMD EPYC 9755, Intel Xeon).", "HSE06 relaxation in our DFT code, 7 runs (255 to 256 atoms): 289 to 1,316 s each on 16 vCPUs (AMD EPYC, Intel Xeon, Intel Xeon 6975P-C).", "HSE06 single point with a search for lower states in our DFT code, 5 runs (255 to 256 atoms): 433 to 1,547 s each on 32 vCPUs (AMD EPYC, Intel Xeon).", "HSE06 relaxation in our DFT code, 4 runs (254 atoms): 17 to 23 s each on one H200.", "HSE06 single point with a search for lower states in our DFT code, 3 runs (254 atoms): 29 to 40 s each on one H200.", "HISS single point with a search for lower states in our DFT code, 3 runs (254 atoms): 46 to 69 s each on one H200.", "HISS single point with a search for lower states in our DFT code, 2 runs (255 atoms): 512 to 1,179 s each on 32 vCPUs (AMD EPYC, Intel Xeon).", "TASK single point with a search for lower states in our DFT code, 4 runs (254 to 255 atoms): 87 to 234 s each on 16 vCPUs (AMD EPYC, Intel Xeon).", "relaxations with a learned potential, and not DFT, 6 runs (255 to 256 atoms): 6 to 14 s each on one shared H100."]}